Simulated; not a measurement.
{"formula": "FeRh9Pt2", "space_group": "P4/mmm", "property": "magnetic moments under pressure", "method": {"name": "r²SCAN, from cells of slightly less and more volume with the shape and atoms relaxed, at 0 K", "program": "dft", "known_error": "In our tests of r²SCAN on three strongly magnetic metals, the net moment's fall with pressure was within 12% of the measured one in two of them, but three times too small in YFe₂, and in 29 crystals whose d ln m/d ln V was 1 or more, another meta-GGA found no magnetic order in half, and typically differed by a factor of two in the rest."}, "notes": ["The values leave out spin–orbit coupling.", "The remaining notes are on the crystal's structure and ground state.", "r²SCAN puts the magnetic metals Cr, Fe and Co too low in energy beside many of their compounds, so one that has been made can seem unstable, most of all where that element is among its competing phases.", "r²SCAN can give a metal moments that are too large, or that the real one lacks, and can choose the wrong order."], "values": {"log_moment_slope_with_log_volume": 1.22, "hydrostatic_bulk_modulus_GPa": 266}, "structure": {"cell": {"a": 3.819, "c": 11.438}, "sites": [["Fe", "1a", 0, 0, 0], ["Rh", "1c", 0.5, 0.5, 0], ["Rh", "2e", 0, 0.5, 0.5], ["Rh", "2h", 0.5, 0.5, 0.3308], ["Rh", "4i", 0, 0.5, 0.1621], ["Pt", "2g", 0, 0, 0.334]], "relaxed_in": "r²SCAN", "starting_structure": "a calculated one from the Alexandria database"}, "ground_state": {"method": "r²SCAN", "program": "dft", "energy_above_hull_meV_per_atom": 43, "magnetic_order": "ferromagnetic"}, "notes_on_the_results": {"notes": ["With 2% less and more volume (steps of 0.02 in ln V), and the shape and atoms relaxed, in the same magnetic order, the pressure changes by +5.59 and −5.04 GPa, which is a bulk modulus of 266 GPa. Each 1% of volume changes a by 0.33% and c by 0.34%.", "The integral of the spin density's size, which is 0.43 μB per atom, changes by −2.34% when squeezed and by +2.56% when stretched, so d ln m/d ln V is 1.22. The net moment changes by −0.099 and +0.106 μB per formula unit."]}, "run_times": {"this_property": ["r²SCAN relaxation in a fixed cell, 5 runs (12 atoms, 486 k-points, spin-polarised): from 11 s (2 steps) to 54 s (3 steps) on 16 vCPUs, summing to 3.0 min."]}}